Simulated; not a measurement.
{"formula": "Na3Li3In2F12", "space_group": "Ia-3d", "property": "Bader charges", "method": {"name": "r²SCAN, with Bader's analysis of the density", "program": "our DFT code", "known_error": "In our tests on over 100 crystals, our DFT code's and VASP's mean charges of an element differed by 0.01 e in the median, and by about 0.3 e at most, in perchlorates, where our DFT code's match a calculation with all the electrons."}, "notes": ["A Bader charge is not an oxidation state: in a salt it's usually smaller, and in an alloy it also counts how the atoms share the space.", "Our own script averages the atoms' charges, and gives any maximum of the density on a bond between two like atoms of a non-metal or metalloid to those atoms.", "The remaining notes are on the crystal's structure and ground state.", "The gap of a halide in r²SCAN is typically 25 to 35% too narrow, by our tests."], "structure": {"cell": {"a": 12.599}, "sites": [["Na", "24c", 0.125, 0, 0.25], ["Li", "24d", 0.375, 0, 0.25], ["In", "16a", 0, 0, 0], ["F", "96h", 0.0305, 0.055, 0.6524]], "relaxed_in": "r²SCAN", "starting_structure": "a measured one from the Crystallography Open Database"}, "values": {"mean_charges_e": {"Na": 0.91, "Li": 0.91, "In": 2.18, "F": -0.82}, "mean_basin_volumes_Å3": {"Na": 8.4, "Li": 2.9, "In": 11.1, "F": 16.1}}, "ground_state": {"method": "r²SCAN", "program": "our DFT code", "energy_above_hull_meV_per_atom": 0, "magnetic_order": "none"}, "run_times": {"this_property": ["Our DFT code, r²SCAN single point with Bader charges (80 atoms, 4×4×4 k-mesh): 18 s on 16 vCPUs (AMD EPYC)."]}}